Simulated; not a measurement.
{"formula": "Au2ZnGa8", "space_group": "C2/m", "property": "Mössbauer parameters", "of": {"nucleus": "197Au"}, "method": {"name": "r²SCAN", "program": "dft", "known_error": "Those of linear gold(I) were 11 to 38% too small, and those of square-planar gold(III) up to 1.9 mm/s off, most of all where the measured one is near zero."}, "notes": ["Spin–orbit coupling is left out, which can move the gradients at and beside Au. In our tests it moved some heavy elements' by next to nothing, and Bi's in Bi₂Se₃ by over half.", "Where the asymmetry is near 1, the signs and Vzz's axis say little.", "The line was fitted to shifts from −1.47 to +2.45 mm/s, so one outside that range may be further off."], "values": {"sites": {"Au": {"isomer_shift_mm_per_s": null, "quadrupole_splitting_mm_per_s": 1.9, "Vzz_1e21_V_per_m2": 15.7, "asymmetry": 0.96, "Vzz_axis": "along b"}}}, "structure": {"cell": {"a": 10.988, "b": 8.3, "c": 4.604, "beta": 100.45}, "sites": [["Au", "4i", 0.1335, 0, 0.5817], ["Zn", "2a", 0, 0, 0], ["Ga", "4i", 0.2496, 0, 0.1406], ["Ga", "4i", 0.3766, 0, 0.6961], ["Ga", "8j", 0.0678, 0.2887, 0.78]], "relaxed_in": "r²SCAN", "starting_structure": "a calculated one from the Alexandria database"}, "ground_state": {"method": "r²SCAN", "program": "dft", "energy_above_hull_meV_per_atom": 122, "magnetic_order": "none"}, "notes_on_the_results": {"notes": ["The parameters are for atoms at rest. Velocities are for the γ ray of 77.3 keV. The splitting has the sign of eQVzz, for the ground level's tabulated quadrupole moment Q of +547 mb (Stone, IAEA, INDC(NDS)-0833, 2021).", "At Au the isomer shift comes out as +2.91 mm/s.", "By Löwdin's projections in the DFT code, Au's d orbitals hold 9.60 electrons, and dxy + dx²−y² − (dxz + dyz)/2 − dz² is −0.06, with z along the axis of Vzz. These counts move charge from anions to cations, so they compare only between sites with like neighbours, and to about 0.03 electron. A positive imbalance makes Vzz more positive, but uneven p orbitals, which aren't counted, often outweigh it.", "The isomer shift is against a source in Pt, from the density at the nucleus by a straight line that is fitted to the measured shifts of 12 sites. It misses those by nearly a fifth of their range, so the shift isn't given as a value."]}, "run_times": {"this_property": ["r²SCAN single point with electric field gradients (11 atoms, 1,008 k-points): 3.9 min on 4 vCPUs (Intel Xeon).", "r²SCAN single point with electric field gradients on a coarser k-mesh as a check (11 atoms, 441 k-points): 58 s on 4 vCPUs (Intel Xeon).", "r²SCAN single point (11 atoms, 441 k-points): 31 s on 16 vCPUs (Intel Xeon).", "Together these used 28 vCPU-minutes."]}}